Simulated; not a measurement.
{"formula": "Ca2Ag3Zn5", "space_group": "P-4m2", "property": "relaxed structure and formation energy", "method": {"name": "r²SCAN", "program": "dft", "known_error": "On alloys and other crystals with few anions or none in our tests, it missed measured formation enthalpies by 0.05 eV per atom and volumes by 1.5% on average. Its competing phases and elements may have used any of our builds. Put on one zero, their energies agreed within 0.13 meV per atom in nine of ten, but about one magnetic run in fifty ended in another state."}, "notes": ["A learned potential took the relaxation's first steps, and DFT finished it. No distortion of lower symmetry was looked for, except any that an order of spins or orbitals brings, so the crystal may be unstable against one.", "The hull is built from a list of measured and predicted phases of these elements, in the same method. Most of those were relaxed by a learned potential and then loosely by DFT, which in a few left the potential's cell as it was.", "In our tests the cohesive energies of 22 transition metals missed by 0.4 eV per atom on average, and a compound carries its elements' errors in proportion.", "The states at the Fermi level are averaged over about 0.1 eV.", "A label such as Ag1 counts that element's sites, in the structure's order.", "The formation energy is relative to fcc Ca, fcc Ag and hcp Zn.", "Our list of phases has no other structure of this formula, so none was compared."], "values": {"formation_energy_eV_per_atom": -0.195, "energy_above_hull_meV_per_atom": 60, "cohesive_energy_eV_per_atom": 2.21, "band_gap_eV": 0.0, "states_at_fermi_level_per_eV_per_atom": 0.4, "unenhanced_sommerfeld_coefficient_mJ_per_K2_per_mol_of_atoms": 0.94, "density_g_per_cm3": 6.17, "volume_Å3_per_atom": 19.68, "magnetic_order": "none", "dimensions_of_bonding": 3, "is_polar": false, "nearest_neighbours_Å": {"Zn–Zn": 2.55, "Ag–Zn": 2.58, "Ag–Ag": 2.74, "Ca–Zn": 3.13}, "neighbours": {"Ca": "10 Zn (4 at 3.13, 4 at 3.43 and 2 at 3.77 Å) and 4 Ag at 3.18 Å", "Ag1": "4 Ag at 2.74 Å and 4 Zn at 2.88 Å", "Ag2": "3 Zn (1 at 2.58 and 2 at 2.74 Å), 2 Ag at 2.74 Å and 4 Ca at 3.18 Å", "Zn1": "8 Ag (4 at 2.74 and 4 at 2.88 Å) and 4 Ca at 3.77 Å", "Zn2 and Zn3": "8 Zn (4 at 2.55 and 4 at 2.88 Å) and 4 Ca at 3.43 Å [distorted cuboctahedron]", "Zn4": "4 Zn at 2.55 Å, 1 Ag at 2.58 Å and 4 Ca at 3.13 Å"}, "lowest_mixture_of_other_formulas": [{"formula": "CaAgZn5", "space_group": "Pnma", "share_of_atoms": 0.4, "formation_energy_eV_per_atom": -0.245, "structure_is_by_analogy": true}, {"formula": "CaAg2Zn3", "space_group": "P6/mmm", "share_of_atoms": 0.343, "formation_energy_eV_per_atom": -0.238, "structure_is_from": "Alexandria"}, {"formula": "Ca2Ag3Zn", "space_group": "Cm", "share_of_atoms": 0.257, "formation_energy_eV_per_atom": -0.294, "structure_is_from": "OQMD"}], "energy_above_that_mixture_meV_per_atom": 60}, "structure": {"cell": {"a": 4.07, "c": 11.878}, "sites": [["Ca", "2g", 0, 0.5, 0.2675], ["Ag", "1a", 0, 0, 0], ["Ag", "2g", 0, 0.5, 0.8461], ["Zn", "1b", 0.5, 0.5, 0], ["Zn", "1c", 0.5, 0.5, 0.5], ["Zn", "1d", 0, 0, 0.5], ["Zn", "2g", 0, 0.5, 0.6289]], "relaxed_in": "r²SCAN", "before_relaxation": {"source": "a calculated one from the Alexandria database", "space_group": "P-4m2", "cell": {"a": 4.061, "c": 12.329}, "sites": [["Ca", "2g", 0, 0.5, 0.2681], ["Ag", "1a", 0, 0, 0], ["Ag", "2g", 0, 0.5, 0.8432], ["Zn", "1b", 0.5, 0.5, 0], ["Zn", "1c", 0.5, 0.5, 0.5], ["Zn", "1d", 0, 0, 0.5], ["Zn", "2g", 0, 0.5, 0.6312]]}}, "notes_on_the_results": {"notes": ["No lower state came from starting with parallel spins."]}, "run_times": {"relaxation_and_ground_state": ["The learned potential PET-MAD, first guess at the structure, which DFT may not use (10 atoms): 11 s on 4 vCPUs (AMD EPYC).", "r²SCAN single point, 5 runs (10 atoms): from 21 s (50 k-points, spin-polarised) to 45 s (432 k-points) on 4 vCPUs (Intel Xeon), summing to 2.4 min.", "r²SCAN relaxation, 2 runs (10 atoms): 31 s (196 k-points, 8 steps) and 44 s (432 k-points, 9 steps) on 16 vCPUs (Intel Xeon).", "r²SCAN single point with band energies (10 atoms, 256 k-points, bands at 115 k-points): 9 s on 16 vCPUs (AMD EPYC).", "Together these used 33 vCPU-minutes."]}}